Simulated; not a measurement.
{"formula": "CaZrV2O8", "space_group": "I-4m2", "property": "relaxed structure and formation energy", "method": {"name": "r²SCAN", "program": "dft", "known_error": "On oxides and halides in our tests, it missed measured formation enthalpies by 0.07 eV per atom and volumes by 1% on average. Its competing phases and elements may have used any of our builds. Put on one zero, their energies agreed within 0.13 meV per atom in nine of ten, but about one magnetic run in fifty ended in another state."}, "notes": ["A learned potential took the relaxation's first steps, and DFT finished it. No distortion of lower symmetry was looked for, except any that an order of spins or orbitals brings, so the crystal may be unstable against one.", "The hull is built from a list of measured and predicted phases of these elements, in the same method. Most of those were relaxed by a learned potential and then loosely by DFT, which in a few left the potential's cell as it was.", "In our tests the cohesive energies of 22 transition metals missed by 0.4 eV per atom on average, and a compound carries its elements' errors in proportion.", "A label such as V1 counts that element's sites, in the structure's order.", "The formation energy is relative to fcc Ca, ω-Zr (lower in r²SCAN than its usual form), bcc V and O₂ molecules.", "Our list of phases has no other structure of this formula, so none was compared.", "The relaxed crystal is itself among the listed phases, one from the Materials Project.", "In our tests on thirteen oxides of pentavalent V, the gap in r²SCAN was from 13% narrower than the measured one to 30% wider, and more often wider."], "values": {"formation_energy_eV_per_atom": -3.065, "energy_above_hull_meV_per_atom": 0, "cohesive_energy_eV_per_atom": 6.39, "band_gap_eV": 2.89, "gap_is_direct": true, "least_direct_gap_eV": 2.89, "density_g_per_cm3": 3.97, "volume_Å3_per_atom": 12.58, "magnetic_order": "none", "dimensions_of_bonding": 3, "is_polar": false, "nearest_neighbours_Å": {"V–O": 1.7, "Zr–O": 2.19, "Ca–O": 2.29}, "neighbours": {"Ca": "8 O (4 at 2.29 and 4 at 2.48 Å)", "Zr": "8 O (4 at 2.19 and 4 at 2.28 Å) [ZrO₈ triangular dodecahedron]", "V1": "4 O at 1.71 Å [VO₄ tetrahedron]", "V2": "4 O at 1.70 Å [VO₄ tetrahedron, angles 94 to 118°]", "O1": "1 V at 1.71 Å, 1 Zr at 2.19 Å (V–O–Zr 157°) and 1 Ca at 2.48 Å", "O2": "1 V at 1.70 Å, 1 Zr at 2.28 Å and 1 Ca at 2.29 Å"}, "shortest_distances_of_other_pairs_Å": {"Ca–V": 3.07, "Zr–V": 3.07, "Ca–Zr": 3.83, "V–V": 3.83}, "lowest_mixture_of_other_formulas": [{"formula": "Ca2V2O7", "space_group": "P-1", "share_of_atoms": 0.458, "formation_energy_eV_per_atom": -3.016, "structure_is_from": "the Materials Project"}, {"formula": "ZrV2O7", "space_group": "Pa-3", "share_of_atoms": 0.417, "formation_energy_eV_per_atom": -2.892, "structure_is_from": "the Materials Project"}, {"formula": "ZrO2", "space_group": "P2_1/c", "share_of_atoms": 0.125, "formation_energy_eV_per_atom": -3.742, "structure_is_from": "the Materials Project"}], "energy_above_that_mixture_meV_per_atom": -11}, "structure": {"cell": {"a": 7.011, "c": 6.143}, "sites": [["Ca", "2a", 0, 0, 0], ["Zr", "2c", 0, 0.5, 0.25], ["V", "2b", 0, 0, 0.5], ["V", "2d", 0, 0.5, 0.75], ["O", "8i", 0.1964, 0, 0.6649], ["O", "8i", 0.3219, 0, 0.0612]], "relaxed_in": "r²SCAN", "before_relaxation": {"source": "a calculated one from the Materials Project", "space_group": "I-4m2", "cell": {"a": 7.115, "c": 6.237}, "sites": [["Ca", "2a", 0, 0, 0], ["Zr", "2c", 0, 0.5, 0.25], ["V", "2b", 0, 0, 0.5], ["V", "2d", 0, 0.5, 0.75], ["O", "8i", 0.1968, 0, 0.6664], ["O", "8i", 0.3219, 0, 0.0592]]}}, "notes_on_the_results": {"notes": ["Through its 8 O, Ca shares edges with 4 Zr and 2 V, and corners with 4 V. Through its 8 O, Zr shares edges with 4 Ca and 2 V, and corners with 4 V. Through its 4 O, V1 shares edges with 2 Ca, and corners with 4 Zr. Through its 4 O, V2 shares edges with 2 Zr, and corners with 4 Ca.", "No moments survive from a start with parallel spins.", "The band gap is direct, at Γ. The valence bands are as high at a point near k = (0, 0, 0.19), to within 0.01 eV. Here k is in the reciprocal axes of the conventional cell."]}, "run_times": {"relaxation_and_ground_state": ["r²SCAN single point, 2 runs (12 atoms): 11 s (4×4×4 k-mesh, spin-polarised) and 34 s (256 k-points) on 4 vCPUs.", "r²SCAN relaxation (12 atoms, 4×4×4 k-mesh, 7 steps): 12 s on 4 vCPUs (Intel Xeon 6975P-C).", "r²SCAN single point with band energies, 2 runs (12 atoms, 4×4×4 k-mesh): 6 s (bands at 9 k-points) and 12 s (bands at 60 k-points) on 4 vCPUs (AMD EPYC).", "Together these used 5.0 vCPU-minutes."]}}